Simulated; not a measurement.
{"formula": "KCrV2O7", "space_group": "P2/c", "property": "Bader charges", "method": {"name": "r²SCAN+U (U = 1 eV on Cr and 1 eV on V), with Bader's analysis of the density", "program": "our DFT code", "known_error": "In our tests on over 100 crystals, our DFT code's and VASP's mean charges of an element differed by 0.01 e in the median, and by about 0.3 e at most, in perchlorates, where our DFT code's match a calculation with all the electrons."}, "notes": ["Sites are numbered by element in the order of the structure's list, and are given only where an element's atoms differ by 0.05 e or more.", "A Bader charge is not an oxidation state: in a salt it's usually smaller, and in an alloy it also counts how the atoms share the space.", "Our own script averages the atoms' charges, and gives any maximum of the density on a bond between two like atoms of a non-metal or metalloid to those atoms.", "The remaining notes are on the crystal's structure and ground state.", "In our tests on oxides, the gap in r²SCAN with a U missed measured ones by 0.5 eV on average, and was about as often too wide as too narrow.", "r²SCAN+U can choose the wrong magnetic order, or give one to a crystal that really has none."], "caution": "The crystal's structure or ground state is in some doubt; see the notes after the results.", "structure": {"cell": {"a": 8.107, "b": 4.846, "c": 6.859, "beta": 101.44}, "sites": [["K", "2e", 0, 0.3966, 0.25], ["Cr", "2b", 0.5, 0.5, 0], ["V", "4g", 0.3237, 0.0023, 0.1225], ["O", "2f", 0.5, 0.7138, 0.25], ["O", "4g", 0.1424, 0.1302, 0.6195], ["O", "4g", 0.2875, 0.3223, 0.0193], ["O", "4g", 0.3842, 0.1594, 0.3869]], "relaxed_in": "r²SCAN+U (U = 1 eV on Cr and 1 eV on V)", "starting_structure": "a calculated one from the Materials Project"}, "values": {"mean_charges_e": {"K": 0.9, "Cr": 1.91, "V": 2.29, "O": -1.05}, "charges_of_unlike_sites_e": {"O1": -1.23, "O2": -0.85, "O3": -1.01, "O4": -1.21}, "mean_basin_volumes_Å3": {"K": 18.8, "Cr": 7.6, "V": 6.6, "O": 13.2}}, "ground_state": {"method": "r²SCAN+U", "program": "our DFT code", "energy_above_hull_meV_per_atom": 2, "magnetic_order": "ferromagnetic", "kind_of_order_is_decided_in_this_method": false}, "notes_on_the_results": {"notes": ["The remaining notes are on the crystal's structure and ground state.", "The magnetic order is undecided, since the lowest states are too close to rank with confidence."]}, "run_times": {"this_property": ["Our DFT code, r²SCAN+U single point with Bader charges (22 atoms, 192 k-points, spin-polarised): 60 s on 16 vCPUs (AMD EPYC)."]}}